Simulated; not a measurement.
{"formula": "MgNbIrZn", "space_group": "F-43m", "property": "Bader charges", "method": {"name": "r²SCAN, with Bader's analysis of the density", "program": "our DFT code", "known_error": "In our tests on over 100 crystals, our DFT code's and VASP's mean charges of an element differed by 0.01 e in the median, and by about 0.3 e at most, in perchlorates, where our DFT code's match a calculation with all the electrons."}, "notes": ["A Bader charge is not an oxidation state: in a salt it's usually smaller, and in an alloy it also counts how the atoms share the space.", "Our own script averages the atoms' charges, and gives any maximum of the density on a bond between two like atoms of a non-metal or metalloid to those atoms.", "The values leave out spin–orbit coupling.", "The remaining notes are on the crystal's structure and ground state.", "In an intermetallic compound, boride, carbide or silicide of a transition metal, the gap in r²SCAN can be too wide as well as too narrow."], "values": {"mean_charges_e": {"Mg": 1.61, "Nb": 1.09, "Ir": -2.35, "Zn": -0.35}, "mean_basin_volumes_Å3": {"Mg": 5.1, "Nb": 14.6, "Ir": 27.2, "Zn": 15.6}}, "structure": {"cell": {"a": 6.298}, "sites": [["Mg", "4a", 0, 0, 0], ["Nb", "4b", 0.5, 0.5, 0.5], ["Ir", "4c", 0.25, 0.25, 0.25], ["Zn", "4d", 0.75, 0.75, 0.75]], "relaxed_in": "r²SCAN", "starting_structure": "a calculated one from the Open Quantum Materials Database"}, "ground_state": {"method": "r²SCAN", "program": "our DFT code", "energy_above_hull_meV_per_atom": 50, "magnetic_order": "none"}, "run_times": {"this_property": ["Our DFT code, r²SCAN single point with Bader charges (4 atoms, 9×9×9 k-mesh): 6 s on 4 vCPUs (AMD EPYC)."]}}